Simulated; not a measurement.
{"formula": "Tl2Hg3Se4", "space_group": "C2/c", "property": "a U for most anions' p and metals' d shells, and the gap", "method": {"name": "ACBN0, starting from the crystal as relaxed in r²SCAN+rVV10", "program": "Octopus 16.4; Quantum ESPRESSO 7.5", "run_in": "PBEsol+U by ACBN0", "as_run": ["Octopus calculated a U, less its J, for each shell below, from its own orbitals and occupations by ACBN0, self-consistently in PBEsol, without spin or spin–orbit coupling and with no atom moved."], "by_quantity": ["band gap: PBEsol with ACBN0's U's"], "in_general": "ACBN0 gives most anions' p shells and most metals' filled or filling d shells a U, from their Hartree–Fock energy, self-consistently in PBEsol without spin–orbit coupling. Its orbitals aren't orthogonalised, which can change gaps by 1 eV. A magnet starts from its ground state's order, and its orbitals' states aren't searched. On 67 crystals, four magnetic, our tests missed measured gaps by 0.5 eV on average, and by up to 2.4. Octopus calculates the U's and the bands, and Quantum ESPRESSO checks the gap with the same U's. Our own scripts read the gaps from them."}, "notes": ["Octopus calculated a U, less its J, for each shell below, from its own orbitals and occupations by ACBN0, self-consistently in PBEsol, without spin or spin–orbit coupling and with no atom moved.", "The band edges were sought on the k-mesh, and at the ground state's own edges and nearest valleys."], "structure": {"cell": {"a": 12.01, "b": 6.972, "c": 13.282, "beta": 116.2}, "sites": [["Tl", "8f", 0.1661, 0.0861, 0.0472], ["Hg", "4e", 0, 0.1349, 0.25], ["Hg", "8f", 0.0572, 0.3802, 0.6528], ["Se", "8f", 0.0987, 0.3597, 0.4325], ["Se", "8f", 0.1839, 0.1026, 0.7624]], "relaxed_in": "r²SCAN+rVV10", "starting_structure": "a measured one from the Crystallography Open Database"}, "values": {"band_gap_by_ACBN0_in_eV": 1.35, "mean_U_of_the_most_electronegative_anion's_p_shell_by_ACBN0_in_eV": 2.8}, "notes_on_the_results": {"notes": ["Hubbard U: Hg1 5d 8.10, Hg2 5d 9.53, Tl 5d 13.84, Se1 4p 2.75 and Se2 4p 2.76 eV. No other shell gets one. A state counts towards a U by its share on that shell, so the U is smaller, often by half, where the shell's band mixes with another.", "Band gap: those U's give 1.35 eV (Quantum ESPRESSO, which checks it, gives 1.34 eV). It is indirect, and the least direct one is 1.55 eV. In plain PBEsol, on the same structure, the gap is 0.98 eV."]}, "run_times": {"this_calculation": ["Octopus, PBEsol ACBN0 self-consistent DFT+U ground state with a second run without U (18 atoms, 2×2×2 k-mesh, 74×42×42 real-space grid): 64 min on 32 vCPUs (AMD EPYC)."]}}